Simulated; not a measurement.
{"material": "amorphous Hf₅₀Lu₃₈Al₁₂ oxynitride with 50% N", "nominal_atomic_percent": {"Al": 5.0, "Hf": 20.83, "Lu": 15.83, "N": 29.17, "O": 29.17}, "how_its_cells_were_made": "The learned potential PET-MAD-S 1.6 cooled 6 melts of about 99 atoms (starting temperature 4400 to 4500 K) at 97 to 300 K/ps, with its pressure corrected to DFT's, to 45% of their starting temperature, and then to 300 K in a few ps. VASP, in r²SCAN+rVV10 without spin, then relaxed each glass's atoms and volume at 0 K. Springs kept the hot anions from pairing. So fast a quench leaves more disorder than a real glass has, and the composition may really crystallise or unmix.", "cells": 6, "density": {"method": "The volume that VASP's r²SCAN+rVV10 gave after the learned potential's quench.", "known_error": "It was 4% from the measured density (root mean square) in 45 oxide glasses and dense films.", "g_per_cm3": 9.2}, "thermal_conductivity": {"method": "Calculated by the harmonic theory of Allen and Feldman, in r²SCAN+rVV10 without spin, by our plane-wave PAW DFT code. That relaxed each cell's atoms again at its volume, to 0.003 eV/Å, and found its force constants by perturbation theory, at 500 eV and Γ. They were interpolated to 4×4×4 wavevectors, with the long-ranged forces of the Born charges. A mode's diffusivity sums its couplings to the others by the heat flux, and we gave that sum's delta function a Gaussian's standard deviation of 1.1 to 1.2 meV, which is four spacings of the lower half of the modes. The modes have Bose–Einstein statistics, and the structure is frozen at every temperature. Anharmonicity, the long free paths of sound waves, any electrons' heat and a film's interfaces are left out.", "known_error": "It usually reads low, and it failed its check on films. For about 55 bulk oxide glasses at room temperature, it gave a median 0.8 of the measured value, and 0.65 to 1.1 for eight in ten. About a quarter of those were measured as diffusivities, which we multiplied by our own heat capacities. For 19 oxide and nitride films the median was 0.8 too, but that range was 0.5 to 1.6, and it predicted the changes between one laboratory's films no better than assuming none. In–Zn and In–Ga–Zn oxides read 0.45 to 0.75, and no oxide of Hf or Zr could be checked. Other temperatures are nearly unchecked, and the cold values can be much lower still, as Si₃N₄'s was at 100 K.", "numerical_tests": "In tests on three to fourteen oxide cells each, other k-points, a higher cutoff or HSE06 moved the value at 300 K by under 2%. Twice the atoms moved Al₂O₃'s by 2%, and SiO₂'s by −1 ± 8%. VASP's force constants, with our own sum, agreed within 3% in two cells.", "cautions": ["Some of these results are doubtful; see the notes after them."], "at_300_k_w_per_m_k": 0.707, "its_standard_error_over_the_cells": 0.006, "by_cell_at_300_k_w_per_m_k": {"1": 0.732, "2": 0.695, "3": 0.697, "4": 0.706, "5": 0.696, "6": 0.716}, "thermal_diffusivity_at_300_k_mm2_per_s": 0.303, "by_temperature_w_per_m_k": {"100 K": 0.369, "150 K": 0.49, "200 K": 0.585, "250 K": 0.655, "300 K": 0.707, "400 K": 0.772, "500 K": 0.808, "600 K": 0.83}, "notes_on_the_results": {"cautions": ["In cells 1, 2 and 4, some interpolated modes away from Γ are imaginary, and are left out."]}}, "minimum_thermal_conductivity": {"method": "Cahill and Pohl's formula, for comparison, with the speeds of sound from Voigt's averages of VASP's r²SCAN+rVV10 elastic constants. For those a learned potential proposed how the ions follow a strain.", "known_error": "For about 75 oxides and nitrides, the value at 300 K was a median 1.0 times the measured one, and 0.7 to 1.6 for eight in ten. Such cells' Young's moduli average about a fifth under the measured ones, so the speeds are probably a tenth low.", "longitudinal_and_transverse_speeds_km_per_s": [4.62, 2.39], "at_300_k_w_per_m_k": 0.84, "at_high_temperature_w_per_m_k": 0.92}, "thermodynamics": {"method": "Our harmonic sums over the same r²SCAN+rVV10 modes of our DFT code, at constant volume.", "known_error": "They weren't checked against measurements. They leave out anharmonicity, expansion, the glass transition and the configurational entropy.", "heat_capacity_j_per_g_k": {"100 K": 0.115, "150 K": 0.164, "200 K": 0.202, "250 K": 0.232, "300 K": 0.253, "400 K": 0.281, "500 K": 0.297, "600 K": 0.307}, "vibrational_entropy_at_300_k_j_per_k_and_mole_of_atoms": 21.6, "zero_point_energy_mev_per_atom": 66.0}, "vibrations": {"method": "Our sums over the same harmonic r²SCAN+rVV10 modes and Allen–Feldman diffusivities of our DFT code, with the cells pooled. A participation ratio is 1 where all atoms share a mode's energy equally.", "known_error": "They weren't checked against measurements. In four cells of various glasses, VASP's wavenumbers agreed within about 5 cm⁻¹ (root mean square). So small a cell describes the lowest band poorly, and overstates a localised mode's participation ratio.", "columns": ["per cent of the modes", "their mean diffusivity in mm²/s", "per cent of the conductivity at 300 K", "their mean participation ratio at Γ", "per cent of the infrared intensity at Γ, by the Born charges of every cell"], "by_wavenumber_per_cm": {"0 to 50": [2.4, 0.739, 7.7, 0.17, 0.2], "50 to 100": [10.2, 0.425, 18.5, 0.24, 0.9], "100 to 150": [12.3, 0.339, 17.5, 0.26, 1.4], "150 to 200": [9.4, 0.254, 9.8, 0.28, 2.3], "200 to 250": [6.3, 0.166, 4.1, 0.25, 5.2], "250 to 300": [5.0, 0.197, 3.7, 0.26, 8.3], "300 to 350": [6.1, 0.261, 5.6, 0.28, 12.2], "350 to 400": [6.6, 0.29, 6.4, 0.29, 13.7], "400 to 450": [6.6, 0.293, 6.0, 0.29, 11.6], "450 to 500": [6.9, 0.284, 5.6, 0.28, 12.2], "500 to 550": [6.5, 0.288, 4.9, 0.28, 8.8], "550 to 600": [5.2, 0.285, 3.5, 0.27, 7.5], "600 to 650": [4.5, 0.278, 2.7, 0.26, 4.7], "650 to 700": [3.7, 0.262, 1.9, 0.22, 3.3], "700 to 750": [3.1, 0.233, 1.2, 0.17, 2.6], "750 to 800": [2.6, 0.147, 0.6, 0.11, 2.2], "800 to 850": [1.4, 0.103, 0.2, 0.06, 1.7], "850 to 900": [0.7, 0.058, 0.1, 0.03, 1.1], "900 to 950": [0.3, 0.026, 0.0, 0.03, 0.4]}}, "dielectric_response": {"method": "Perturbation theory in r²SCAN+rVV10 by our DFT code, on a shifted 2×2×2 mesh, with the ions' part from the harmonic modes at Γ. One soft mode can dominate that part in a cell, so these are medians over every cell.", "known_error": "These weren't themselves checked against measurements. In 356 oxide cells both constants were a median 2% above those of a method in VASP, whose static constant erred by about 25% against measured oxides. That one was 1.6 to 1.8 times too high for five of nine films with much La or Zr, and only 0.4 to 0.6 of the four highest measured constants, those of Nb₂O₅, SrTa₂O₆, LaLuO₃ and a bismuth borate.", "electronic_dielectric_constant": 5.46, "static_dielectric_constant": 21.6, "mean_born_charges_e": {"Al": 2.77, "Hf": 4.52, "Lu": 3.63, "N": -3.11, "O": -2.58}}, "notes_on_the_results": {"remarks": ["1 of the 6 melts showed Bragg peaks at first, and ended amorphous only when cooled again, faster."]}, "run_times": ["r²SCAN+rVV10 relaxation, perturbation theory with a field and Allen–Feldman sums in our DFT code, 6 runs (96 to 101 atoms): 849 to 979 s each on 16 vCPUs (AMD EPYC)."]}